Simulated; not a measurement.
{"formula": "ScHf3Si4", "space_group": "Pm", "property": "surface energy and work function", "of": {"face": "(0 1 2)", "terminations": ["2 Si, with ScHf at 0.16 Å beneath it as cut", "2 Si, with 2 Hf at 0.16 Å beneath it as cut"]}, "method": {"name": "r²SCAN on a slab", "program": "dft", "known_error": "In our r²SCAN tests, work functions were 0.2 eV too low on average and up to 0.7 (37 faces of 16 crystals), and five elements' mean surface energies within 21% of measurement; compounds' are untested."}, "notes": ["The surface stress is rough: in our test on one face of a metal, it went from 0.8 to 1.9 N/m with the mesh and the thickness.", "The cut breaks 16.7 Hf–Si (2.69 to 2.91 Å), 5.6 Hf–Hf (3.35 to 3.40 Å), 5.6 Sc–Hf (3.37 to 3.40 Å), 5.6 Sc–Si (2.71 to 2.92 Å) and 3.7 Si–Si (2.43 to 2.44 Å) bonds per nm², for the two new faces together.", "The slab's two sides differ, so its energy and stress are their means, and any pair of numbers is in the order of the terminations.", "The slab is bare and stoichiometric. A learned potential (PET-OMat) chose its cut and starting positions, from which r²SCAN relaxed it, with its middle held. A reconstruction may have been missed, and no other thickness was tried.", "The values leave out spin–orbit coupling."], "values": {"mean_surface_energy_J_per_m2": 1.53, "work_function_eV": [4.19, 4.21], "mean_tensile_surface_stress_averaged_over_directions_N_per_m": 1.9, "outer_atoms_move_out_from_slab_middle_A": [{"Si": 0.1}, {"Si": 0.12}]}, "structure": {"cell": {"a": 5.259, "b": 3.728, "c": 6.987, "beta": 90.35}, "sites": [["Sc", "1a", 0, 0, 0], ["Hf", "1a", 0.254, 0, 0.5013], ["Hf", "1b", 0.4981, 0.5, 0.1495], ["Hf", "1b", 0.7486, 0.5, 0.6443], ["Si", "1a", 0.514, 0, 0.8653], ["Si", "1a", 0.7368, 0, 0.3663], ["Si", "1b", 0.0121, 0.5, 0.2829], ["Si", "1b", 0.2348, 0.5, 0.7825]], "relaxed_in": "r²SCAN", "starting_structure": "a calculated one from the Materials Project", "slab": {"atoms": 40, "thickness_A": 12.7, "surface_cell": {"a": 5.26, "b": 10.22, "gamma": 90.2}}}, "ground_state": {"method": "r²SCAN", "program": "dft", "energy_above_hull_meV_per_atom": 13, "magnetic_order": "none"}, "run_times": {"this_property": ["The learned potential PET-OMat, first guess at the structure, which DFT may not use (8 atoms): 10 s on 4 vCPUs (Intel Xeon).", "The learned potential PET-OMat, screening and relaxations of candidate slabs, 3 runs (at most 112 atoms): from 43 s (1 face) to 2.5 min (15 faces) on 16 vCPUs, summing to 3.9 min.", "r²SCAN relaxation in a fixed cell (40 atoms, 28 k-points, cell with vacuum, 6 steps): 6 s on one H100 GPU.", "r²SCAN single point (40 atoms, 66 k-points, cell with vacuum): 7 s on one H100 GPU.", "r²SCAN single point (8 atoms, 1,716 k-points): 35 s on 16 vCPUs (AMD EPYC).", "r²SCAN single point (8 atoms, 1,560 k-points): 90 s on 4 vCPUs (Intel Xeon 6975P-C).", "r²SCAN relaxation in a fixed cell, 2 runs (cell with vacuum): 24 s (16 atoms, 70 k-points, 5 steps) and 90 s (32 atoms, 40 k-points, 6 steps) on 16 vCPUs.", "r²SCAN relaxation in a fixed cell (24 atoms, 60 k-points, cell with vacuum, 6 steps): 2.0 min on 4 vCPUs (Intel Xeon 6975P-C).", "r²SCAN single point, 5 runs: from 15 s (16 atoms, 165 k-points, cell with vacuum) to 2.0 min (32 atoms, 90 k-points, cell with vacuum) on 16 vCPUs, summing to 4.3 min.", "Together these used 3.1 vCPU-hours and 13 s of an H100.", "These runs were for 4 cuts of its faces together."]}}